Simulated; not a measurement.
{"formula": "NiAsSe", "space_group": "Pca2_1", "property": "plasma frequency and Fermi velocity", "method": {"name": "r²SCAN", "program": "The DFT code and BoltzTraP2 26.3.1", "known_error": "In our tests on 28 metals, its plasma frequencies missed the measured ones by 13% in the median and were mostly too high, most of all in the magnets Fe and FeSn, at 1.7 and 2.6 times the measured."}, "notes": ["BoltzTraP2 interpolated the bands from 432 irreducible k-points. The sums over the Fermi surface are at 300 K, without spin–orbit coupling. The plasma frequency is Drude's, unscreened. All electrons are taken to have one mean free path λ, which isn't calculated. Correlations that make electrons heavier are left out."], "structure": {"cell": {"a": 5.838, "b": 5.858, "c": 5.828}, "sites": [["Ni", "4a", 0.0033, 0.2452, 0], ["As", "4a", 0.1226, 0.1238, 0.3758], ["Se", "4a", 0.1194, 0.6318, 0.118]], "relaxed_in": "r²SCAN", "starting_structure": "a calculated one from the Alexandria database"}, "values": {"plasma_frequency_eV": 3.83, "rms_fermi_velocity_1e5_m_per_s": 4.24, "resistivity_times_mean_free_path_1e-16_ohm_m2": 15.0, "lowest_plasma_frequency_eV": 3.66, "highest_plasma_frequency_eV": 3.99, "resistivity_times_mean_free_path_along_best_axis_1e-16_ohm_m2": 13.8, "resistivity_times_mean_free_path_along_worst_axis_1e-16_ohm_m2": 16.4}, "ground_state": {"method": "r²SCAN", "program": "dft", "energy_above_hull_meV_per_atom": 0, "magnetic_order": "none"}, "notes_on_the_results": {"notes": ["The plasma frequency is 3.99 eV along c, 3.82 along b and 3.66 along a, with a root mean square of 3.83. On their own k-mesh, these sums have 0.52 states per eV and atom at the Fermi level.", "The resistivity times λ is 13.8 × 10⁻¹⁶ Ω m² along c, 14.9 along b and 16.4 along a, with a harmonic mean of 15.0."]}, "run_times": {"this_property": ["r²SCAN single point with band energies, 5 runs (12 atoms, 250 k-points): from 23 s (bands at 75 k-points) to 73 s (bands at 320 k-points) on 16 vCPUs (Intel Xeon), summing to 4.2 min.", "BoltzTraP2, band interpolation and Boltzmann transport, 3 runs (12 atoms, 4 bands): from 2 s (75 irreducible k-points) to 3 s (432 irreducible k-points) on 4 vCPUs (AMD EPYC), summing to 7 s.", "Together these used 67 vCPU-minutes."]}}